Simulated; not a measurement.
{"title": "SnCl₃* → SnCl₂* + Cl*, at the two atoms of one dimer (Ge–SnCl₃ and Ge–Cl) on Ge(001)-2×1", "sort": "decomposition of an adsorbed fragment", "process": "epitaxy on Ge from the vapour, or its doping, pretreatment or contamination", "equation": "SnCl₃* → SnCl₂* + Cl*", "surface": "Ge(001)-2×1: rows of dimers, eight to a cell. It is clean but for the reacting site. The site is the two atoms of one dimer (Ge and Ge), of which the first bears SnCl₃ and the second Cl. In the equation, * marks a group on the surface.", "series": [{"series": "decomposition of an adsorbed fragment, as the reaction changes (crystal: Ge; face: (001)-2×1; cover of the other sites: none; site: the two atoms of one dimer; other atom's group: Cl)", "what_changes": "the reaction", "here": "SnCl₃* → SnCl₂* + Cl*, at the two atoms of one dimer (Ge–SnCl₃ and Ge–Cl)"}, {"series": "decomposition of an adsorbed fragment, as the crystal changes (reaction: SnCl₃* → SnCl₂* + Cl*; face: (001)-2×1; cover of the other sites: none; site: the two atoms of one dimer; other atom's group: Cl)", "what_changes": "the crystal", "here": "Ge, at the two atoms of one dimer (Ge–SnCl₃ and Ge–Cl)"}, {"series": "decomposition of an adsorbed fragment, as the site changes (reaction: SnCl₃* → SnCl₂* + Cl*; crystal: Ge; face: (001)-2×1; cover of the other sites: none; other atom's group: Cl)", "what_changes": "the site", "here": "at the two atoms of one dimer (Ge–SnCl₃ and Ge–Cl)"}], "method": {"slab": "The slab has 7 atomic layers, and was built at the bulk's r²SCAN+rVV10 lattice constants. Its lowest two layers are held, as is the underside's ending of H. The top's reconstruction and cover were chosen, and weren't tested against others. For this record DFT relaxed all but the 64 held atoms of the slab's 149 (SnGe₁₁₂H₃₂Cl₄), in a periodic cell of 16.00 by 16.00 Å at 90° (2.56 nm²) that is 27.5 Å high.", "dft": "Plane-wave PAW DFT in our DFT code, with a cutoff of 510 eV (around which the plane waves fade out), the single k-point (0.25, 0.25), Gaussian smearing of 0.02 eV and a dipole correction. Structures were converged on r²SCAN+rVV10's own forces, to 0.03 eV/Å unless a doubt says otherwise, by our optimiser, in which a learned potential only chooses the next point. Each energy is then a single point with a search for lower electronic states, magnetic ones included. The values in HSE06-D3(BJ), rev-vdW-DF2 and RPBE are such single points on r²SCAN+rVV10's structures, and not those methods' own minima or saddles. RPBE has no dispersion term, so can put a state that dispersion binds, as it does a large adsorbed molecule, far too high.", "search": "Paths were searched with the potential PET-MAD (PET-MAD-S 1.6, learned from r²SCAN without spin), with D3(BJ) added. From 4 choices of reacting atoms it relaxed 101 poses with the bonds half made, tried to climb from 18 of them to saddles, and drove the bonds from 10 other starts, and found 17 paths, repeats included. The choices were of these sorts: the group's Cl moves to a surface Ge atom that is two bonds from its site, and its Sn atom bonds to a surface Ge atom that is bonded to its site; the group's Cl moves to a surface Ge atom that is two bonds from its site, and its Sn atom bonds to a surface Ge atom that is two bonds from its site. 2 of the lowest paths were then tried in DFT. The record gives one that runs downhill from the gas if there is one, and otherwise the lowest, preferring those without side reactions. Each saddle has a negative curvature in DFT, and was followed down on both sides. A lower path, or another reaction altogether, may exist.", "warnings": "The optimiser's points go through the program's interface for dynamics, which can warn of a trajectory's energy whenever the search jumps to an unrelated structure. A real change of electronic state at a given structure shows against its single point, and is then listed as a doubt."}, "known_errors": ["This sort of step missed our check against measurements. Against a barrier that we estimated from the measured lifetime of SiH₃ on Si(001) and an assumed prefactor, with zero-point terms added and the lowest of our mechanisms, r²SCAN+rVV10 was 0.34 eV too low (36% of its size). On the same structures the error was 0.34 eV (37%) in HSE06-D3(BJ), 0.53 eV (56%) in rev-vdW-DF2, 0.40 eV (43%) in RPBE.", "In 94 random steps of this kind, a second search with two to four times the tries found a path more than 0.1 eV lower, or one with no barrier, in 6, where barriers averaged 1.0 eV. Six slower ones hadn't ended, and neither search can find a mechanism that wasn't among its routes.", "On our structures, mostly of non-metals, VASP's single points repeated 133 of r²SCAN+rVV10's barriers to 0.008 eV on average (1% of their mean size), and 159 reaction energies to 0.012 eV (1%). A finer k-mesh moved such values by under 0.01 eV on average (under 1%), and by 0.17 eV at most.", "Energies are electronic ones, extrapolated to no smearing, with no zero-point, thermal or entropy terms and no spin–orbit coupling. They hold for this slab and coverage, and the slab's size wasn't varied for this case."], "doubts": ["Some of these results are doubtful; see the notes after them."], "reacting_bonds": {"site_and_mechanism": "the group's Cl moves to a surface Ge atom that is two bonds from its site, and its Sn atom bonds to a surface Ge atom that is two bonds from its site", "bonds_to_form": ["Cl149–Ge15", "Sn146–Ge7"], "bonds_to_break": ["Sn146–Cl149"]}, "outcome": "Two saddles were found on the path.", "values": [{"quantity": "barrier", "definition": "The energy of saddle 1 less that of the surface before the step. It's the path's largest rise from a minimum to a later saddle. The path itself starts 0.05 eV above the latter, and no barrier between those two was calculated.", "eV": null, "withheld_because": ["By the path's end a second Cl has left Sn for the face, so its product is SnCl* and two Cl*. Its top saddle only leads to a minimum that has an earlier one's bonding, so the step probably needn't cross it."]}, {"quantity": "reverse barrier", "definition": "The energy of saddle 1 less that of the path's end. It's the largest such rise on the way back from the path's end.", "eV": null, "withheld_because": ["By the path's end a second Cl has left Sn for the face, so its product is SnCl* and two Cl*. Its top saddle only leads to a minimum that has an earlier one's bonding, so the step probably needn't cross it."]}, {"quantity": "reaction energy", "definition": "The energy of the path's end less that of the surface before the step. It's negative where the step releases energy. The product is the minimum in which this path ends, and may not be the lowest.", "eV": null, "withheld_because": ["By the path's end a second Cl has left Sn for the face, so its product is SnCl* and two Cl*. Its top saddle only leads to a minimum that has an earlier one's bonding, so the step probably needn't cross it."]}], "notes": ["A separate search over sites and conformers found no product of this equation alone that lies more than 0.05 eV below this path's.", "The first search's path had its top at +0.38 eV from the surface before the step in r²SCAN+rVV10, and a saddle at which none of the step's bonds was clearly changing. So the search was repeated from another seed. That gave no path, so this record gives the first.", "No rate is given, since the barrier or the vibrations that were calculated don't support one.", "HSE06-D3(BJ)'s values are less sure, since the program warned of saddle 2 (gap may close)."], "states": {"about": "All of these are r²SCAN+rVV10's, unless a key names another method. An atom's number is its place in the cell, and a bonded neighbour is any atom within about 1.3 times the sum of the covalent radii, which at a saddle can be a mere contact. Energies count from the surface before the step, with any arriving gas far away. An imaginary wavenumber is from DFT's curvature along a direction that the optimiser's model gave, so its size is a lower limit. Bader's charges are left out where their basins were doubtful, and on a slab with covalent bonds between like atoms, where their signs can mislead. Löwdin's are on another scale, and are too positive by the electrons that their orbitals miss, as their mean shows. A slab's gap and edges are those of the whole thin slab at its k-points, surface states and underside included, so they aren't the material's own. Those points omit Γ, so they can overstate even the slab's gap, and serve only to compare states. The dipole is the whole cell's, and is positive where its positive end is on top.", "in_order": [{"state": "the surface before the step", "is": "a minimum", "energy_eV": 0.0, "lengths_Å": {"Cl149–Ge15": 2.49, "Sn146–Ge7": 5.64, "Sn146–Cl149": 2.53}, "bonded_neighbours_Å": {"Ge7": "Ge19 2.44, Ge23 2.45, Ge8 2.52", "Ge15": "Ge27 2.45, Ge31 2.49, Ge16 2.58, Cl149 2.49", "Sn146": "Cl148 2.33, Cl147 2.37, Cl149 2.53, Ge11 2.67", "Cl149": "Ge15 2.49, Sn146 2.53"}, "loewdin_charges_e": {"Ge7": 0.21, "Ge15": 0.22, "Sn146": 0.97, "Cl149": -0.19, "mean of all atoms": 0.03}, "gap_eV": {"r²SCAN+rVV10": 0.79, "HSE06-D3(BJ)": 1.14}, "band_edges_from_the_vacuum_eV": {"r²SCAN+rVV10": {"highest_filled": -5.46, "lowest_empty": -4.67}, "HSE06-D3(BJ)": {"highest_filled": -5.58, "lowest_empty": -4.43}}, "dipole_e_Å": -0.55}, {"state": "the path's start", "is": "a minimum", "energy_eV": 0.05, "lengths_Å": {"Cl149–Ge15": 2.35, "Sn146–Ge7": 6.04, "Sn146–Cl149": 2.7}, "other_bonds_since_the_reactants": "Ge10–Cl147 formed, and Sn146–Cl147 parted"}, {"state": "saddle 1", "is": "a saddle", "energy_eV": 0.38, "lengths_Å": {"Cl149–Ge15": 2.22, "Sn146–Ge7": 5.2, "Sn146–Cl149": 4.08}, "angles_deg": {"Sn146–Cl149–Ge15": 98, "Cl149–Sn146–Ge7": 130}, "imaginary_wavenumber_per_cm": 31, "bonded_neighbours_Å": {"Ge7": "Ge19 2.43, Ge23 2.43, Ge8 2.46", "Ge15": "Cl149 2.22, Ge27 2.45, Ge31 2.46, Ge16 2.61", "Sn146": "Cl148 2.38, Ge11 2.74", "Cl149": "Ge15 2.22"}, "loewdin_charges_e": {"Ge7": 0.12, "Ge15": 0.28, "Sn146": 0.63, "Cl149": -0.28, "mean of all atoms": 0.03}, "gap_eV": {"r²SCAN+rVV10": 0.3, "HSE06-D3(BJ)": 0.53}, "dipole_e_Å": -0.61, "other_bonds_since_the_reactants": "Ge10–Cl147 formed, and Sn146–Cl147 parted"}, {"state": "intermediate 1", "is": "a minimum", "energy_eV": 0.09, "lengths_Å": {"Cl149–Ge15": 2.2, "Sn146–Ge7": 3.71, "Sn146–Cl149": 5.35}, "other_bonds_since_the_reactants": "Ge10–Cl147 formed"}, {"state": "saddle 2", "is": "a saddle", "energy_eV": 0.09, "lengths_Å": {"Cl149–Ge15": 2.2, "Sn146–Ge7": 3.16, "Sn146–Cl149": 5.68}, "angles_deg": {"Sn146–Cl149–Ge15": 92, "Cl149–Sn146–Ge7": 133}, "imaginary_wavenumber_per_cm": 19, "bonded_neighbours_Å": {"Ge7": "Ge23 2.45, Ge19 2.49, Ge8 2.52, Sn146 3.16", "Ge15": "Cl149 2.20, Ge27 2.47, Ge31 2.48, Ge16 2.59", "Sn146": "Cl148 2.37, Cl147 2.98, Ge11 2.79, Ge7 3.16", "Cl149": "Ge15 2.20"}, "loewdin_charges_e": {"Ge7": -0.01, "Ge15": 0.29, "Sn146": 0.62, "Cl149": -0.27, "mean of all atoms": 0.03}, "gap_eV": {"r²SCAN+rVV10": 0.27, "HSE06-D3(BJ)": 0.45}, "dipole_e_Å": -0.94, "other_bonds_since_the_reactants": "Ge10–Cl147 formed, and Sn146–Cl147 parted"}, {"state": "the path's end", "is": "a minimum", "energy_eV": -0.79, "lengths_Å": {"Cl149–Ge15": 2.2, "Sn146–Ge7": 2.76, "Sn146–Cl149": 5.96}, "bonded_neighbours_Å": {"Ge7": "Ge23 2.48, Ge19 2.49, Ge8 2.52, Sn146 2.76", "Ge15": "Cl149 2.20, Ge27 2.47, Ge31 2.48, Ge16 2.59", "Sn146": "Cl147 2.41, Ge11 2.72, Ge7 2.76, Ge23 3.09", "Cl149": "Ge15 2.20"}, "loewdin_charges_e": {"Ge7": -0.02, "Ge15": 0.29, "Sn146": 0.59, "Cl149": -0.28, "mean of all atoms": 0.03}, "gap_eV": {"r²SCAN+rVV10": 0.66, "HSE06-D3(BJ)": 0.94}, "dipole_e_Å": -0.64, "other_bonds_since_the_reactants": "Ge8–Cl148 and Ge23–Sn146 formed, and Sn146–Cl148 parted"}]}, "structures": {"about": "Positions in Å of the reacting groups and the atoms that hold them, with the vacuum along +z. The slab is periodic in its plane, so two bonded atoms may be printed a cell apart. The minima and saddles are r²SCAN+rVV10's.", "the path's start": "Ge7 8.67 3.96 14.96; Ge8 11.13 3.94 14.84; Ge11 8.69 8.07 15.53; Ge15 8.82 11.92 15.19; Ge16 11.34 11.90 15.88; Ge19 8.01 1.79 14.10; Ge23 8.03 6.14 14.09; Ge27 8.15 9.92 13.96; Ge31 8.06 14.02 14.13; Sn146 7.72 9.12 17.96; Cl147 4.33 8.03 17.20; Cl148 9.99 9.84 18.38; Cl149 7.35 11.61 16.99", "saddle 1": "Ge7 8.67 3.93 14.95; Ge8 11.12 3.92 14.84; Ge11 8.67 8.00 15.45; Ge15 8.77 11.96 15.30; Ge16 11.32 11.90 15.88; Ge19 8.00 1.76 14.10; Ge23 8.05 6.09 14.01; Ge27 8.10 9.97 14.04; Ge31 8.08 14.00 14.10; Sn146 7.64 8.02 17.98; Cl147 4.45 8.07 17.16; Cl148 9.37 9.51 18.66; Cl149 7.45 11.99 17.08", "saddle 2": "Ge7 8.46 4.06 15.21; Ge8 10.96 3.98 14.91; Ge11 8.58 7.95 15.26; Ge15 8.84 11.99 15.34; Ge16 11.37 11.94 15.86; Ge19 8.02 1.86 14.14; Ge23 8.13 6.03 13.79; Ge27 8.06 10.03 14.06; Ge31 8.08 14.03 14.14; Sn146 7.09 6.31 16.95; Cl147 4.54 7.84 17.15; Cl148 8.06 6.63 19.10; Cl149 7.75 11.95 17.25", "the path's end": "Ge7 8.73 4.00 15.20; Ge8 11.25 4.00 15.23; Ge11 8.83 8.00 15.18; Ge15 8.88 12.05 15.35; Ge16 11.42 11.98 15.85; Ge19 8.08 1.83 14.15; Ge23 8.12 6.00 13.88; Ge27 8.08 10.08 14.09; Ge31 8.11 14.07 14.15; Sn146 8.22 6.05 16.97; Cl147 5.82 6.25 17.07; Cl148 11.94 3.97 17.30; Cl149 7.81 11.99 17.28"}, "notes_on_the_results": {"doubts": ["As relaxed, the path's start differs from the surface as it was built and described: it has gained 2 Ge–Cl bonds and has lost 1 Sn–Cl bond.", "At saddle 1 none of the step's own bonds is clearly forming or breaking: each is either well beyond a bond's length or little changed by the unstable mode, in which Sn146 moves most. So it's either a very loose saddle or that of another motion on the way, such as a group's turning. Values that rest on it are this path's, and a better path may lie lower."]}, "run_times": ["relaxations with the learned potential PET-MAD and D3(BJ) (149 atoms): 79 s on 8 vCPUs (AMD EPYC).", "r²SCAN+rVV10 relaxation in our DFT code, with the learned potential PET-MAD choosing the steps, 6 runs (149 to 152 atoms): 170 to 3,744 s each on 16 vCPUs (AMD EPYC, Intel Xeon).", "r²SCAN+rVV10 single point in our DFT code, with a search for lower electronic states, 10 runs (149 atoms): 260 to 1,595 s each on 16 vCPUs (AMD EPYC, AMD EPYC 9755, Intel Xeon).", "search for the step's paths with the learned potential PET-MAD and D3(BJ), 2 runs (149 atoms): 4,497 to 15,152 s each on 16 vCPUs (AMD EPYC).", "r²SCAN+rVV10 search for saddles and their ends in our DFT code, with the learned potential PET-MAD choosing the steps, 2 runs (149 atoms): 10,011 to 44,327 s each on 16 vCPUs (AMD EPYC, Intel Xeon).", "rev-vdW-DF2 single point in our DFT code, with a search for lower electronic states, 2 runs (149 atoms): 256 to 328 s each on 16 vCPUs (Intel Xeon).", "RPBE single point in our DFT code, with a search for lower electronic states, 2 runs (149 atoms): 220 to 343 s each on 16 vCPUs (AMD EPYC, Intel Xeon Platinum 8488C).", "HSE06-D3(BJ) single point in our DFT code, with a search for lower electronic states, 2 runs (149 atoms): 40 to 41 s each on one H100.", "rev-vdW-DF2 single points on 3 structures in our DFT code, with a search for lower electronic states (149 atoms): 543 s on 16 vCPUs (AMD EPYC).", "RPBE single points on 3 structures in our DFT code, with a search for lower electronic states (149 atoms): 610 s on 16 vCPUs (AMD EPYC).", "HSE06-D3(BJ) single points on 3 structures in our DFT code, with a search for lower electronic states (149 atoms): 115 s on one H100.", "r²SCAN+rVV10 force constants by finite differences in our DFT code, 5 runs (149 atoms): 2,348 to 3,922 s each on 16 vCPUs (AMD EPYC, Intel Xeon, Intel Xeon 6975P-C).", "search for the lowest product with the learned potential PET-MAD and D3(BJ) (149 atoms): 339 s on 16 vCPUs (Intel Xeon)."]}